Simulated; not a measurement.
{"formula": "Co3Ni2Ir2", "space_group": "C2/m", "property": "Bader charges", "method": {"name": "r²SCAN, with Bader's analysis of the density", "program": "our DFT code", "known_error": "In our tests on over 100 crystals, our DFT code's and VASP's mean charges of an element differed by 0.01 e in the median, and by about 0.3 e at most, in perchlorates, where our DFT code's match a calculation with all the electrons."}, "notes": ["A Bader charge is not an oxidation state: in a salt it's usually smaller, and in an alloy it also counts how the atoms share the space.", "Our own script averages the atoms' charges, and gives any maximum of the density on a bond between two like atoms of a non-metal or metalloid to those atoms.", "Electrons between the atoms, as in an electride, count as an atom's unless the density has a maximum there.", "The values leave out spin–orbit coupling.", "The remaining notes are on the crystal's structure and ground state.", "r²SCAN puts the magnetic metals Cr, Fe and Co too low in energy beside many of their compounds, so one that has been made can seem unstable, most of all where that element is among its competing phases.", "r²SCAN can give a metal moments that are too large, or that the real one lacks, and can choose the wrong order."], "values": {"mean_charges_e": {"Co": 0.23, "Ni": 0.08, "Ir": -0.42}, "mean_basin_volumes_Å3": {"Co": 10.5, "Ni": 10.5, "Ir": 15.5}}, "structure": {"cell": {"a": 10.922, "b": 2.614, "c": 6.254, "beta": 110.6}, "sites": [["Co", "2a", 0, 0, 0], ["Co", "4i", 0.2889, 0, 0.871], ["Ni", "4i", 0.4229, 0, 0.2771], ["Ir", "4i", 0.1397, 0, 0.4208]], "relaxed_in": "r²SCAN", "starting_structure": "a calculated one from the Alexandria database"}, "ground_state": {"method": "r²SCAN", "program": "our DFT code", "energy_above_hull_meV_per_atom": 62, "magnetic_order": "ferromagnetic"}, "run_times": {"this_property": ["Our DFT code, r²SCAN single point with Bader charges (7 atoms, 1,152 k-points, spin-polarised): 89 s on 16 vCPUs (Intel Xeon)."]}}